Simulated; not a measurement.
{"formula": "Ca2Rh5Sn4", "space_group": "Fmmm", "property": "optical response and colour of a metal", "method": {"name": "r²SCAN", "program": "dft", "known_error": "In our tests on 21 metals, its reflectance near 633 nm missed the measured one by 4 percentage points in the median, but by 19 to 28 in copper, TiN and AuAl₂, and in an earlier test by 38 in VN."}, "notes": ["The spectrum is that of independent particles, without local fields or spin–orbit coupling. The free electrons' damping isn't calculated, but taken as 0.1 eV. The transitions between bands are smeared by 0.1 eV, and their lifetimes, which would smooth peaks and dips, are left out.", "A reflectance is a flat surface's at normal incidence, and the colour is that of its mirror reflection in daylight. They and ε are means over polarisations. The film is free-standing and has that mean ε, and the sunlight is AM1.5G. The sphere is far smaller than the wavelength, and a value for a range is a mean over photon energy.", "The lowest plasmon is taken as the first energy at which ε₁ rises through zero with an ε₂ under 2, or under 5 if that zero is sharp. The strongest peak of energy loss can lie far higher. Over 8 eV ε₁ often grazes zero, so the plasmon can be many eV wide, and another zero could have counted. Its energy hasn't been tested against measurement."], "structure": {"cell": {"a": 5.9, "b": 10.052, "c": 15.728}, "sites": [["Ca", "8i", 0, 0, 0.3858], ["Rh", "4a", 0, 0, 0], ["Rh", "8e", 0.25, 0.25, 0], ["Rh", "8f", 0.25, 0.25, 0.25], ["Sn", "16m", 0, 0.1615, 0.1289]], "relaxed_in": "r²SCAN", "starting_structure": "a calculated one from the Alexandria database"}, "values": {"unscreened_plasma_energy_of_free_electrons_eV": 3.46, "least_unscreened_plasma_energy_over_polarisations_eV": 1.74, "polarisation_of_plasmon_and_onset": "along c", "lowest_plasmon_eV": 14.15, "interband_onset_eV": null, "reflectance_percent": {"450 nm": 45, "550 nm": 51, "633 nm": 55, "650 nm": 57}, "permittivity_at_633_nm": {"ε1": -2.9, "ε2": 13}, "interband_ε2": {"0.5 eV": 65, "0.75 eV": 55, "1 eV": 31, "1.25 eV": 20, "1.5 eV": 20, "2 eV": 12, "3 eV": 8.3, "5 eV": 6.4}, "plasmonic_quality_−ε1/ε2_at_633_nm": 0.23, "colour_CIELAB": {"L*": 77, "a*": 2, "b*": 7, "C*": 7}, "sunlight_absorbed_by_an_opaque_piece_percent": 44, "daylight_through_a_10_nm_film_percent": 36, "width_of_hyperbolic_range_eV": 0.0, "absorption_of_a_small_sphere_in_water_um2_per_um3": {"400 to 700 nm": 22, "700 to 1350 nm": 4.7}, "mean_interband_ε2_from_800_to_2500_nm": 37}, "ground_state": {"method": "r²SCAN", "program": "dft", "energy_above_hull_meV_per_atom": 54, "magnetic_order": "none"}, "notes_on_the_results": {"notes": ["The free electrons' plasma energy is 3.46 eV (2.5 along a, 1.7 along b and 5.2 along c). The plasmon is given for light polarised along c, where the crystal conducts best. With the transitions between bands, the lowest plasmon lies at 14.15 eV, where that polarisation's ε₁ rises through zero and ε₂, with the free electrons' part, is 1.1. By axis, the lowest plasmons are: none under 8 eV (a zero at 0.46 eV is too damped) along a, 7.48 eV (a zero at 0.27 eV is too damped) along b and none under 8 eV along c.", "For light polarised along c, the ε₂ of the transitions between bands is already over 1 at 0.3 eV, the lowest energy that is looked at, so no onset is given. A clear window, in which it stays under 1 just above the plasmon, is looked for only where the plasmon lies under 5 eV.", "At 633 nm, by axis, ε is 2.4 + 15i along a, 1.8 + 14i along b and −13 + 9.1i along c. Depending on the polarisation, it reflects 46% along a, 46% along b and 75% along c, a contrast of 29 points.", "The absorption of a small sphere of it in water has no strong, clear peak between 0.5 and 5 eV, but rises to 60 μm² per μm³ by 5 eV. The sphere's plasmon needs ε₁ near −3.5 and a small ε₂.", "From 0.3 eV, the lowest energy that is looked at, to 6.56 eV, ε₁ is negative for one polarisation and positive for another, and that is the widest of several such stretches. But to count as hyperbolic it has to be larger in size than ε₂ in both, and no such range is 0.05 eV wide. Within that stretch it comes nearest at 0.88 eV, where ε is 2.3 + 34i along a, 18 + 20i along b and −82 + 75i along c."]}, "run_times": {"this_property": ["r²SCAN single point with independent-particle optics (11 atoms, 240 k-points, 120-point k-mesh for the optics, 185 bands, k·p interpolation between the k-points): 2.3 min on 4 vCPUs (AMD EPYC)."]}}